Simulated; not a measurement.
{"formula": "CrVMoO7", "space_group": "P-1", "property": "surface energy and band edges", "of": {"face": "(0 1 0)", "termination": "O, with CrO2 at 0.41 Å beneath it as cut"}, "method": {"name": "r²SCAN+U (U = 1 eV on Cr, 1 eV on V and 2.7 eV on Mo) on a slab, with HSE06 for the band edges that are marked so", "program": "dft", "known_error": "Magnets with a gap are untested, and on ten faces of other crystals ionisation energies were on average 0.8 eV too low in r²SCAN and 0.4 eV off in HSE06, and up to 1.7 and 1.1 too low. No slab in those tests had a U."}, "notes": ["The slab was started in the crystal's magnetic order, and no other was tried at the face.", "The band edges are the crystal's own, and leave out the face's states in the gap.", "The moments are sizes, for each element's outermost atoms, however deep those lie. Each is within a sphere whose radius is about 0.4 of its atom's shortest bond, so a change in that bond at the face changes the value by that alone.", "The cut breaks 4.6 Cr–O (2.00 Å) bonds per nm², for the two new faces together.", "With a U, the d or f electrons at a face may have several states, and no other was sought.", "The slab is bare and stoichiometric. A learned potential (PET-OMat) chose its cut and starting positions, from which r²SCAN+U relaxed it, with its middle held. A reconstruction may have been missed.", "The remaining notes are on the crystal's structure and ground state.", "In our tests on oxides, the gap in r²SCAN with a U missed measured ones by 0.5 eV on average, and was about as often too wide as too narrow.", "r²SCAN+U can choose the wrong magnetic order, or give one to a crystal that really has none."], "values": {"surface_energy_J_per_m2": 0.38, "ionisation_energy_eV": 6.97, "electron_affinity_eV": 4.48, "ionisation_energy_hse06_eV": 7.93, "electron_affinity_hse06_eV": 4.18, "gap_at_face_eV": 2.26, "filled_surface_states_above_valence_top_eV": 0.11, "empty_surface_states_below_conduction_bottom_eV": 0.12, "tensile_surface_stress_averaged_over_directions_N_per_m": 0.8, "outer_atoms_move_out_from_slab_middle_A": {"O": -0.15}, "moment_within_spheres_of_topmost_atoms_μB": {"Cr": 2.26}, "their_moment_within_spheres_in_the_crystal_μB": {"Cr": 2.34}}, "structure": {"cell": {"a": 5.523, "b": 6.608, "c": 7.867, "alpha": 83.85, "beta": 90.49, "gamma": 78.26}, "sites": [["Cr", "2i", 0.1733, 0.3124, 0.0951], ["V", "2i", 0.3112, 0.7605, 0.164], ["Mo", "2i", 0.2874, 0.7898, 0.6091], ["O", "2i", 0.0591, 0.6822, 0.7181], ["O", "2i", 0.108, 0.6235, 0.0745], ["O", "2i", 0.2062, 0.0123, 0.1119], ["O", "2i", 0.2091, 0.0538, 0.5973], ["O", "2i", 0.3366, 0.7034, 0.3926], ["O", "2i", 0.4105, 0.3092, 0.9149], ["O", "2i", 0.437, 0.2911, 0.2649]], "relaxed_in": "r²SCAN+U (U = 1 eV on Cr, 1 eV on V and 2.7 eV on Mo)", "starting_structure": "a measured one from the Crystallography Open Database", "slab": {"atoms": 120, "thickness_A": 19.3, "surface_cell": {"a": 9.57, "b": 9.65, "gamma": 109.9}}}, "ground_state": {"method": "r²SCAN+U", "program": "dft", "energy_above_hull_meV_per_atom": 5, "magnetic_order": "antiferromagnetic"}, "run_times": {"this_property": ["The learned potential PET-OMat, first guess at the structure, which DFT may not use (40 atoms): 14 s on 4 vCPUs (AMD EPYC).", "The learned potential PET-OMat, screening and relaxations of candidate slabs, 5 runs: from 8 s (at most 96 atoms) to 18 min (at most 200 atoms, 8 faces) on 16 vCPUs (AMD EPYC), summing to 35 min.", "r²SCAN+U relaxation in a fixed cell, 5 runs (4 k-points, spin-polarised, cell with vacuum): from 95 s (80 atoms, 6 steps) to 5.1 min (120 atoms, 7 steps) on 16 vCPUs, summing to 14 min.", "r²SCAN+U single point, 10 runs (spin-polarised): from 14 s (40 atoms, 20 k-points) to 2.5 min (120 atoms, 9 k-points, cell with vacuum) on 16 vCPUs (AMD EPYC), summing to 11 min.", "r²SCAN+U single point with band energies, 3 runs (spin-polarised): from 14 s (40 atoms, 18 k-points, bands at 1 k-point) to 3.2 min (120 atoms, 4 k-points, bands at 14 k-points, cell with vacuum) on 16 vCPUs (AMD EPYC), summing to 6.3 min.", "HSE06 single point with band energies (40 atoms, 18 k-points, bands at 2 k-points, spin-polarised): 54 s on 32 vCPUs (AMD EPYC).", "HSE06 single point, 2 runs (80 atoms, 4 k-points, spin-polarised, cell with vacuum): 5.1 to 7.3 min each on 16 vCPUs.", "Together these used 22 vCPU-hours.", "These runs were for 3 cuts of its faces together."]}}